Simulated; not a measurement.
{"formula": "SrCrIrO6", "space_group": "P312", "property": "altermagnetism and spin splitting", "method": {"name": "r²SCAN", "program": "dft", "known_error": "Its classing of a given order agreed with a second analysis for all 137 antiferromagnets in our tests, so it is as sure as the calculated order and structure."}, "notes": ["These values belong to the calculated collinear order, which may well not be the real one, and another order would have others.", "The values leave out spin–orbit coupling.", "The remaining notes are on the crystal's structure and ground state.", "The magnetic orders were compared without spin–orbit coupling, which is strong on Ir, and can change which is lowest.", "r²SCAN can choose the wrong magnetic order, or give one to a crystal that really has none."], "caution": "The crystal's structure or ground state is in some doubt; see the notes after the results.", "values": {"is_altermagnet": false, "largest_spin_moment_within_a_sphere_μB": 1.55}, "structure": {"cell": {"a": 5.106, "c": 5.336}, "sites": [["Sr", "1a", 0, 0, 0], ["Cr", "1d", "1/3", "2/3", 0.5], ["Ir", "1f", "2/3", "1/3", 0.5], ["O", "6l", 0.3767, -0.005, 0.6964]], "relaxed_in": "r²SCAN", "starting_structure": "a calculated one from the Alexandria database"}, "ground_state": {"method": "r²SCAN", "program": "dft", "energy_above_hull_meV_per_atom": 193, "magnetic_order": "antiferromagnetic"}, "notes_on_the_results": {"notes": ["In the calculated order, spins are opposed in 2/3 of the Cr–Ir pairs at 2.95 Å. The real crystal's pattern can be another.", "It isn't an altermagnet, since a translation takes one spin's atoms to the other's, which makes the two spins' bands the same at every k-point. None of the orders that were searched is one.", "The remaining notes are on the crystal's structure and ground state.", "In its magnetic order, a distortion strains the crystal by up to 1.3% and shifts atoms by up to 0.05 Å, which is averaged out in the structure that is given.", "The ground state's band edges weren't searched for again with spin–orbit coupling, so its gap with that may be too wide.", "Without a U, the gap in r²SCAN of a compound with moments on an open d shell can be several times too narrow."]}}